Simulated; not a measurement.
{"formula": "K6U2Mo4O21", "space_group": "P-1", "property": "effective masses", "method": {"name": "r²SCAN without spin–orbit coupling or phonons, as the bare bands' conductivity masses, averaged over each edge's carriers at 300 K", "program": "The DFT code and BoltzTraP2 26.3.1"}, "notes": ["A carrier's mass is the harmonic mean over directions.", "The distance to the next band is the least at one k-point, among the states within 0.1 eV of the edge.", "A density-of-states mass gives the effective density of states at 300 K, and can lie under the conductivity mass where a band isn't parabolic.", "Values are capped at 50 mₑ. A heavier mass is only rough, and the interpolation's noise can make it far too light.", "In reality an actinide's 5f bands are much changed by spin–orbit coupling and by correlation, which are left out, so the figures for any edge that is made of them are only a rough guide.", "Coordinates of k are in the reciprocal axes of the conventional cell.", "The remaining notes are on the crystal's structure and ground state.", "Where empty 5f levels set the gap, that in r²SCAN can be far narrower than a hybrid functional's, and we haven't tested it against measurement.", "With spin–orbit coupling a gap in r²SCAN is usually too narrow, so it needn't be nearer the real one than the gap without."], "caution": "Some of these results are doubtful; see the notes after them.", "structure": {"cell": {"a": 7.912, "b": 7.824, "c": 10.382, "alpha": 84.42, "beta": 72.15, "gamma": 80.91}, "sites": [["K", "2i", 0.163, 0.7949, 0.4744], ["K", "2i", 0.2747, 0.0954, 0.1626], ["K", "2i", 0.3938, 0.4315, 0.7757], ["U", "2i", 0.2189, 0.9835, 0.8155], ["Mo", "2i", 0.1501, 0.6502, 0.11], ["Mo", "2i", 0.3641, 0.2438, 0.4694], ["O", "1a", 0, 0, 0], ["O", "2i", 0.0736, 0.9391, 0.7203], ["O", "2i", 0.0868, 0.2815, 0.818], ["O", "2i", 0.1966, 0.1508, 0.4345], ["O", "2i", 0.1956, 0.4271, 0.1271], ["O", "2i", 0.2317, 0.7048, 0.9316], ["O", "2i", 0.2697, 0.7401, 0.1979], ["O", "2i", 0.2994, 0.4645, 0.4937], ["O", "2i", 0.3747, 0.0384, 0.8975], ["O", "2i", 0.4102, 0.141, 0.6195], ["O", "2i", 0.4375, 0.7763, 0.6722]], "relaxed_in": "r²SCAN", "starting_structure": "a measured one from the Crystallography Open Database"}, "values": {"electron_mass_mₑ": "over 50", "electron_masses_by_direction_mₑ": {"along [10−1]": "over 50", "along b": "over 50", "at 19° from [101]": "over 50"}, "electron_density_of_states_mass_mₑ": 30, "effective_density_of_conduction_states_at_300_K_per_cm3": 4.1e+21, "conduction_bottom_at": "zone-boundary point k = (0, 0.5, 0.5)", "distance_to_the_next_conduction_band_eV": 0.0, "hole_mass_mₑ": 15, "hole_masses_by_direction_mₑ": {"along a": 5.0, "at 8° from the normal to the ab plane": "over 50", "at 5° from the normal to the ac plane": "over 50"}, "hole_density_of_states_mass_mₑ": 12, "effective_density_of_valence_states_at_300_K_per_cm3": 1.1e+21, "valence_top_at": "zone-boundary point k = (0, 0, 0.5)", "distance_to_the_next_valence_band_eV": 0.12}, "ground_state": {"method": "r²SCAN", "program": "dft", "energy_above_hull_meV_per_atom": 0, "magnetic_order": "none"}, "notes_on_the_results": {"notes": ["Electrons, whose edge lies at the zone-boundary point k = (0, 0.5, 0.5): 140 mₑ along [10−1], 1800 along b and 9400 at 19° from [101], with a harmonic mean of 380. Their density-of-states mass, with all bands and valleys, is 30.0 mₑ. At the edge's own wavevector, the next band lies 0.02 eV higher. Among the states within 0.1 eV of the edge, that vertical distance falls to zero.", "The valence band comes within 0.02 eV of its top at the zone-boundary point k = (0, 0.5, 0.5) too.", "Holes, whose edge lies at the zone-boundary point k = (0, 0, 0.5): 4.95 mₑ along a, 1000 at 8° from the normal to the ab plane and 4200 at 5° from the normal to the ac plane, with a harmonic mean of 14.8. Their band comes within 0.02 eV of that edge at the zone-boundary point k = (0, 0.5, 0.5), where the gap counts as direct. Their density-of-states mass, with all bands and valleys, is 12.5 mₑ. At the edge's own wavevector, the next band lies 0.23 eV lower. Among the states within 0.1 eV of the edge, that vertical distance falls to about 0.12 eV.", "With spin–orbit coupling the conduction bottom is at Γ, so the electrons' masses may differ from these.", "The remaining notes are on the crystal's structure and ground state.", "The ground state's band edges weren't searched for again with spin–orbit coupling, so its gap with that may be too wide."], "on_the_method": {"known_error": "We have no test on bands as narrow as its electrons' and holes', whose masses depend strongly on the functional, and whose real carriers often hop as small polarons."}}, "run_times": {"this_property": ["r²SCAN single point with band energies, 4 runs (33 atoms, 18 k-points): from 22 s (bands at 58 k-points) to 65 s (bands at 320 k-points) on 16 vCPUs (AMD EPYC), summing to 3.3 min.", "BoltzTraP2, band interpolation and Boltzmann transport (33 atoms, 10 bands, 252 irreducible k-points): 5 s on 4 vCPUs (AMD EPYC).", "Together these used 54 vCPU-minutes."]}}